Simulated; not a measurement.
{"formula": "Mn3GeN", "space_group": "I4/mcm", "property": "relaxed structure and formation energy", "method": {"name": "r²SCAN", "program": "dft", "known_error": "On magnetic metals in our tests, it missed measured formation enthalpies by 0.08 eV per atom and volumes by 2% on average. Its competing phases and elements may have used one too. Put on one zero, their energies agreed within 0.13 meV per atom in nine of ten, but about one magnetic run in fifty ended in another state."}, "notes": ["A learned potential took the relaxation's first steps, and DFT finished it. No distortion of lower symmetry was looked for, except any that an order of spins or orbitals brings, so the crystal may be unstable against one.", "The hull is built from a list of measured and predicted phases of these elements, in the same method. Most of those were relaxed by a learned potential and then loosely by DFT, which in a few left the potential's cell as it was.", "In our tests the cohesive energies of 22 transition metals missed by 0.4 eV per atom on average, and a compound carries its elements' errors in proportion.", "The states at the Fermi level are averaged over about 0.1 eV.", "A label such as Mn1 counts that element's sites, in the structure's order.", "The relaxed crystal is itself among the listed phases, one from the Materials Project.", "r²SCAN can give a metal moments that are too large, or that the real one lacks, and can choose the wrong order.", "r²SCAN's large moments on Mn made several metals' volumes over 5% too large in our tests."], "structure": {"cell": {"a": 5.534, "c": 8.19}, "sites": [["Mn", "4a", 0, 0, 0.25], ["Mn", "8h", 0.201, 0.701, 0], ["Ge", "4b", 0, 0.5, 0.25], ["N", "4c", 0, 0, 0]], "relaxed_in": "r²SCAN", "before_relaxation": {"source": "a calculated one from the Materials Project", "space_group": "I4/mcm", "cell": {"a": 5.242, "c": 8.127}, "sites": [["Mn", "4a", 0, 0, 0.25], ["Mn", "8h", 0.1863, 0.6863, 0], ["Ge", "4b", 0, 0.5, 0.25], ["N", "4c", 0, 0, 0]]}}, "values": {"formation_energy_eV_per_atom": -0.392, "energy_above_hull_meV_per_atom": 9, "cohesive_energy_eV_per_atom": 4.06, "band_gap_eV": 0.0, "states_at_fermi_level_per_eV_per_atom": 0.39, "unenhanced_sommerfeld_coefficient_mJ_per_K2_per_mol_of_atoms": 0.92, "density_g_per_cm3": 6.66, "volume_Å3_per_atom": 12.54, "magnetic_order": "ferrimagnetic", "kind_of_order_is_decided_in_this_method": true, "net_moment_μB_per_formula_unit": 3.25, "dimensions_of_bonding": 3, "is_polar": false, "nearest_neighbours_Å": {"Mn–N": 1.99, "Mn–Ge": 2.58}, "neighbours": {"Mn1": "2 N at 2.05 Å (180° apart), 4 Ge at 2.77 Å and 8 Mn at 2.86 Å", "Mn2": "2 N at 1.99 Å (158° apart), 4 Ge (2 at 2.58 and 2 at 3.11 Å) and 8 Mn (4 at 2.82 and 4 at 2.86 Å)", "Ge": "12 Mn (4 at 2.58, 4 at 2.77 and 4 at 3.11 Å)", "N": "6 Mn (4 at 1.99 and 2 at 2.05 Å) [NMn₆ octahedron]"}, "shortest_distances_of_other_pairs_Å": {"Ge–Ge": 3.91}, "lowest_mixture_of_other_formulas": [{"formula": "Mn3N2", "space_group": "I4/mmm", "share_of_atoms": 0.5, "formation_energy_eV_per_atom": -0.585, "structure_is_from": "the Materials Project"}, {"formula": "Mn5Ge3", "space_group": "P6_3/mcm", "share_of_atoms": 0.48, "formation_energy_eV_per_atom": -0.193, "structure_is_from": "the Materials Project"}, {"formula": "Ge", "share_of_atoms": 0.02}], "energy_above_that_mixture_meV_per_atom": -7}, "measured": ["Measured: saturation moment per atom 0.158 μB (T4 tetragonal, approximate, extrapolated to 0 K and infinite field)."], "notes_on_the_results": {"notes": ["The formation energy is relative to antiferromagnetic δ-Mn (lower in r²SCAN than its usual form), diamond Ge and N₂ molecules.", "The crystal lies 9 meV per atom above another structure of this formula, one built by analogy with a form of V₃GeN, in space group Cmcm. That structure has a formation energy of −0.401 eV per atom and 12.9 Å³ per atom, and is listed with 10 atoms in its primitive cell. On its own mesh of k-points, that structure's gap is zero in r²SCAN (a full calculation may find another magnetic order, and a gap that differs by about 1 eV)."]}, "run_times": {"relaxation_and_ground_state": ["r²SCAN single point, 23 runs (spin-polarised): from 6 s (10 atoms, 72 k-points) to 90 s (20 atoms, 216 k-points, light settings) on 4 vCPUs, summing to 8.2 min.", "r²SCAN single point, 14 runs (spin-polarised): from 9 s (20 atoms, 150 k-points, light settings) to 15 s (10 atoms, 7×7×7 k-mesh, light settings) on 16 vCPUs (AMD EPYC), summing to 2.9 min.", "r²SCAN relaxation, 6 runs (spin-polarised): from 9 s (10 atoms, 7×7×7 k-mesh, 7 steps) to 23 s (20 atoms, 150 k-points, 7 steps) on 16 vCPUs (AMD EPYC), summing to 82 s.", "r²SCAN relaxation, 4 runs (10 atoms, 7×7×7 k-mesh, spin-polarised): from 22 s (7 steps) to 2.4 min (10 steps) on 4 vCPUs, summing to 5.6 min.", "r²SCAN single point with band energies (10 atoms, 9×9×9 k-mesh, bands at 153 k-points, spin-polarised): 24 s on 4 vCPUs (AMD EPYC 9R45).", "Together these used 2.1 vCPU-hours."]}}